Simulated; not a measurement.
{"formula": "SrB2Se4", "space_group": "P2_1/c", "property": "relaxed structure and formation energy", "method": {"name": "r²SCAN", "program": "dft", "known_error": "On compounds other than oxides and halides in our tests, it missed measured formation enthalpies by 0.06 eV per atom and volumes by 1.6% on average. Its competing phases and elements may have used any of our builds. Put on one zero, their energies agreed within 0.13 meV per atom in nine of ten, but about one magnetic run in fifty ended in another state."}, "notes": ["A learned potential took the relaxation's first steps, and DFT finished it. No distortion of lower symmetry was looked for, except any that an order of spins or orbitals brings, so the crystal may be unstable against one.", "The hull is built from a list of measured and predicted phases of these elements, in the same method. Most of those were relaxed by a learned potential and then loosely by DFT, which in a few left the potential's cell as it was.", "A label such as B1 counts that element's sites, in the structure's order.", "The gap in r²SCAN is typically 20 to 30% too narrow, by our tests."], "values": {"formation_energy_eV_per_atom": -0.81, "energy_above_hull_meV_per_atom": 20, "cohesive_energy_eV_per_atom": 4.28, "band_gap_eV": 2.55, "gap_is_direct": true, "least_direct_gap_eV": 2.55, "density_g_per_cm3": 4.51, "volume_Å3_per_atom": 22.37, "magnetic_order": "none", "dimensions_of_bonding": 3, "is_polar": false, "nearest_neighbours_Å": {"B–Se": 2.02, "Sr–Se": 3.11}, "neighbours": {"Sr": "9 Se at 3.11 to 3.85 Å [2 more Se at 4.51 to 4.58 Å]", "B1 and B2": "4 Se at 2.02 to 2.11 Å", "Se1 and Se3": "2 B at 2.05 to 2.08 Å (105 to 107° apart) and 2 Sr at 3.11 to 3.27 Å", "Se2": "2 B at 2.11 Å (83° apart) and 3 Sr (1 at 3.30, 1 at 3.35 and 1 at 3.85 Å)", "Se4": "2 B at 2.02 and 2.05 Å (110° apart) and 2 Sr at 3.17 and 3.64 Å"}, "shortest_distances_of_other_pairs_Å": {"Sr–B": 3.9}, "lowest_mixture_of_other_formulas": [{"formula": "BSe2", "space_group": "P2_1/c", "share_of_atoms": 0.429, "formation_energy_eV_per_atom": -0.194, "structure_is_from": "the Materials Project"}, {"formula": "BSe", "space_group": "C2/m", "share_of_atoms": 0.286, "formation_energy_eV_per_atom": -0.238, "structure_is_from": "our own calculations"}, {"formula": "SrSe", "space_group": "Fm-3m", "share_of_atoms": 0.286, "formation_energy_eV_per_atom": -2.376, "structure_is_from": "the Materials Project"}], "energy_above_that_mixture_meV_per_atom": 20}, "structure": {"cell": {"a": 6.808, "b": 15.038, "c": 6.51, "beta": 109.96}, "sites": [["Sr", "4e", 0.1873, 0.1034, 0.2906], ["B", "4e", 0.2711, 0.7269, 0.8295], ["B", "4e", 0.4672, 0.5834, 0.5771], ["Se", "4e", 0.0793, 0.7396, 0.0142], ["Se", "4e", 0.2601, 0.006, 0.8588], ["Se", "4e", 0.3751, 0.5973, 0.8446], ["Se", "4e", 0.4646, 0.197, 0.0496]], "relaxed_in": "r²SCAN", "before_relaxation": {"source": "a guess, made by putting other elements into another crystal's structure, and relaxing or resizing it with learned potentials", "space_group": "P2_1/c", "cell": {"a": 6.841, "b": 14.99, "c": 6.512, "beta": 109.94}, "sites": [["Sr", "4e", 0.1875, 0.1052, 0.2885], ["B", "4e", 0.274, 0.7262, 0.8321], ["B", "4e", 0.468, 0.5825, 0.5773], ["Se", "4e", 0.0825, 0.7391, 0.0173], ["Se", "4e", 0.2593, 0.0056, 0.859], ["Se", "4e", 0.378, 0.5961, 0.8472], ["Se", "4e", 0.463, 0.1973, 0.048]]}}, "notes_on_the_results": {"notes": ["Through its 9 Se, Sr shares edges with 5 Sr and 5 B, and corners with 2 Sr and 8 B. Through its 4 Se, B1 shares edges with 2 Sr, and corners with 4 Sr and 4 B (B–Se–B 105 to 110°). Through its 4 Se, B2 shares edges with 3 Sr and 1 B, and corners with 4 Sr and 2 B (B–Se–B 105 to 110°).", "The formation energy is relative to fcc Sr (ferromagnetic in r²SCAN, unlike the real metal; the moments lower that metal by about 8 meV per Sr atom), α-rhombohedral B and trigonal Se.", "Another structure of this formula, one from our own calculations in space group Cccm, lies 11 meV per atom below the crystal. That structure has a formation energy of −0.822 eV per atom and 22.8 Å³ per atom, and is listed with 14 atoms in its primitive cell. On its own mesh of k-points, that structure's gap is 2.0 eV in r²SCAN.", "The relaxed crystal is itself among the listed phases, one built by analogy with a form of SrB₂S₄.", "No moments survive from a start with parallel spins.", "The band gap is direct, at Γ."]}, "run_times": {"relaxation_and_ground_state": ["The learned potential PET-MAD, first guess at the structure, which DFT may not use (28 atoms): 11 s on 4 vCPUs (AMD EPYC).", "r²SCAN single point, 2 runs (28 atoms): 15 s (18 k-points, spin-polarised) and 20 s (64 k-points) on 16 vCPUs (AMD EPYC).", "r²SCAN relaxation (28 atoms, 18 k-points, 7 steps): 21 s on 16 vCPUs (AMD EPYC).", "r²SCAN single point with band energies, 2 runs (28 atoms, 18 k-points): 14 s (bands at 20 k-points) and 24 s (bands at 55 k-points) on 16 vCPUs (AMD EPYC).", "Together these used 26 vCPU-minutes."]}}